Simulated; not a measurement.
{"formula": "Sc5MgPt4", "space_group": "P4/mmm", "property": "electric field gradients and quadrupole couplings", "method": {"name": "r²SCAN", "program": "dft", "known_error": "These runs use's own PAW data, which differ from the ground state's."}, "notes": ["The gradients are for atoms at rest. Vzz is the tensor's principal value of largest size. A coupling is the size of eQVzz/h, for the isotope's tabulated quadrupole moment Q (Stone, IAEA, INDC(NDS)-0833, 2021). A site's number counts its element's sites in the structure's order.", "Spin–orbit coupling is left out, which can move the gradients at and beside Pt. In our tests it moved some heavy elements' by next to nothing, and Bi's in Bi₂Se₃ by over half."], "caution": "Some of these results are doubtful; see the notes after them.", "values": {"sites": {"Sc1": {"Vzz_1e21_V_per_m2": 1.33, "asymmetry": 0.0, "isotope": "45Sc", "quadrupole_coupling_size_MHz": 7.08, "highest_NQR_line_MHz": 1.52}, "Sc2": {"Vzz_1e21_V_per_m2": 1.28, "asymmetry": 0.0, "isotope": "45Sc", "quadrupole_coupling_size_MHz": 6.84, "highest_NQR_line_MHz": 1.46}, "Sc3": {"Vzz_1e21_V_per_m2": 1.04, "asymmetry": 0.0, "isotope": "45Sc", "quadrupole_coupling_size_MHz": 5.54, "highest_NQR_line_MHz": 1.19}, "Mg": {"Vzz_1e21_V_per_m2": 1.45, "asymmetry": 0.0, "isotope": "25Mg", "quadrupole_coupling_size_MHz": 6.96, "highest_NQR_line_MHz": 2.09}, "Pt1": {"Vzz_1e21_V_per_m2": -5.88, "asymmetry": 0.0, "Vzz_axis": "along c (towards a neighbouring Pt)"}, "Pt2": {"Vzz_1e21_V_per_m2": -7.03, "asymmetry": 0.0, "Vzz_axis": "along c (towards a neighbouring Pt)"}}}, "structure": {"cell": {"a": 3.386, "c": 16.197}, "sites": [["Sc", "1a", 0, 0, 0], ["Sc", "2g", 0, 0, 0.1913], ["Sc", "2g", 0, 0, 0.3813], ["Mg", "1d", 0.5, 0.5, 0.5], ["Pt", "2h", 0.5, 0.5, 0.0958], ["Pt", "2h", 0.5, 0.5, 0.2899]], "relaxed_in": "r²SCAN", "starting_structure": "a calculated one from the Alexandria database"}, "ground_state": {"method": "r²SCAN", "program": "dft", "energy_above_hull_meV_per_atom": 66, "magnetic_order": "none"}, "notes_on_the_results": {"notes": ["By Löwdin's projections in the DFT code, Pt1's d orbitals hold 9.04 electrons, and dxy + dx²−y² − (dxz + dyz)/2 − dz² is +0.04, with z along the axis of Vzz; Pt2's d orbitals hold 9.04 electrons, and dxy + dx²−y² − (dxz + dyz)/2 − dz² is +0.03, with z along the axis of Vzz. These counts move charge from anions to cations, so they compare only between sites with like neighbours, and to about 0.03 electron. A positive imbalance makes Vzz more positive, but uneven p orbitals, which aren't counted, often outweigh it.", "The gradient at Pt1 and Pt2 is what is left of large parts that cancel.", "At Sc1, Sc2, Sc3 and Mg, a coarser mesh of k-points may change the gradient by up to a quarter, or by 0.04 × 10²¹ V/m² where it is small.", "We haven't compared a gradient at Pt1 and Pt2 with measurement, so the known error doesn't cover it."]}, "run_times": {"this_property": ["r²SCAN single point with electric field gradients (10 atoms, 2,166 k-points): 81 s on 4 vCPUs (Intel Xeon).", "r²SCAN single point with electric field gradients on a coarser k-mesh as a check (10 atoms, 1,014 k-points): 88 s on 4 vCPUs (Intel Xeon).", "r²SCAN single point (10 atoms, 484 k-points): 27 s on 4 vCPUs (AMD EPYC).", "Together these used 13 vCPU-minutes."]}}